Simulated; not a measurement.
{"formula": "K3CeY3Te8", "space_group": "R-3m", "property": "Bader charges", "method": {"name": "r²SCAN+rVV10, with Bader's analysis of the density", "program": "our DFT code", "known_error": "In our tests on over 100 crystals, our DFT code's and VASP's mean charges of an element differed by 0.01 e in the median, and by about 0.3 e at most, in perchlorates, where our DFT code's match a calculation with all the electrons."}, "notes": ["Sites are numbered by element in the order of the structure's list, and are given only where an element's atoms differ by 0.05 e or more.", "A Bader charge is not an oxidation state: in a salt it's usually smaller, and in an alloy it also counts how the atoms share the space.", "Our own script averages the atoms' charges, and gives any maximum of the density on a bond between two like atoms of a non-metal or metalloid to those atoms.", "The values leave out spin–orbit coupling.", "The remaining notes are on the crystal's structure and ground state.", "r²SCAN leaves the 4f electron of trivalent Ce at the Fermi level, which can make an insulator a metal. A partly filled 4f shell has several states in r²SCAN, and a calculation can end in one that is up to 0.1 eV per atom above the lowest.", "Without spin–orbit coupling, a narrow gap in r²SCAN+rVV10 of a compound of Sb, Te, Hg or Tl can be too wide as well as too narrow.", "With spin–orbit coupling a gap in r²SCAN+rVV10 is usually too narrow, so it needn't be nearer the real one than the gap without."], "caution": "The crystal's structure or ground state is in some doubt; see the notes after the results.", "values": {"mean_charges_e": {"K": 0.8, "Ce": 1.71, "Y": 1.87, "Te": -1.22}, "charges_of_unlike_sites_e": {"Te1": -1.33, "Te2": -1.18}, "mean_basin_volumes_Å3": {"K": 22.6, "Ce": 21.3, "Y": 16.5, "Te": 51.2}}, "structure": {"cell": {"a": 8.868, "c": 24.522}, "sites": [["K", "9d", 0.5, 0, 0.5], ["Ce", "3a", 0, 0, 0], ["Y", "9e", 0.5, 0, 0], ["Te", "6c", 0, 0, 0.2627], ["Te", "18h", 0.1655, 0.8345, 0.5963]], "relaxed_in": "r²SCAN+rVV10", "starting_structure": "a calculated one from the Alexandria database"}, "ground_state": {"method": "r²SCAN+rVV10", "program": "our DFT code", "energy_above_hull_meV_per_atom": 52, "magnetic_order": "none"}, "notes_on_the_results": {"notes": ["The remaining notes are on the crystal's structure and ground state.", "Its Ce comes out tetravalent, with no moment, which is doubtful in a compound without N, O, F or Cl: in our tests Ce was trivalent in all 30 such compounds that had a gap and a measured structure, though most of their formulas ask for that. So the real crystal, if it exists, may have moments on Ce, and then a narrower gap or none, whatever the method's usual error."]}, "run_times": {"this_property": ["Our DFT code, r²SCAN+rVV10 single point with Bader charges (15 atoms, 108 k-points): 25 s on 16 vCPUs (Intel Xeon)."]}}